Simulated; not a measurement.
{"formula": "SrAu2Ge2", "space_group": "P4/nmm", "property": "electric field gradients and quadrupole couplings", "method": {"name": "r²SCAN", "program": "dft", "known_error": "These runs use's own PAW data, which differ from the ground state's."}, "notes": ["The gradients are for atoms at rest. Vzz is the tensor's principal value of largest size. A coupling is the size of eQVzz/h, for the isotope's tabulated quadrupole moment Q (Stone, IAEA, INDC(NDS)-0833, 2021). A site's number counts its element's sites in the structure's order.", "Spin–orbit coupling is left out, which can move the gradients at and beside Au. In our tests it moved some heavy elements' by next to nothing, and Bi's in Bi₂Se₃ by over half."], "caution": "Some of these results are doubtful; see the notes after them.", "structure": {"origin_choice": 2, "cell": {"a": 4.492, "c": 10.66}, "sites": [["Sr", "2c", 0.25, 0.25, 0.2462], ["Au", "2a", 0.75, 0.25, 0], ["Au", "2c", 0.25, 0.25, 0.6301], ["Ge", "2b", 0.75, 0.25, 0.5], ["Ge", "2c", 0.25, 0.25, 0.8692]], "relaxed_in": "r²SCAN", "starting_structure": "a calculated one from the Open Quantum Materials Database"}, "values": {"sites": {"Sr": {"Vzz_1e21_V_per_m2": 1.61, "asymmetry": 0.0, "isotope": "87Sr", "quadrupole_coupling_size_MHz": 11.9, "highest_NQR_line_MHz": 1.98}, "Au1": {"Vzz_1e21_V_per_m2": -4.7, "asymmetry": 0.0, "Vzz_axis": "along c", "isotope": "197Au", "quadrupole_coupling_size_MHz": 62.2, "highest_NQR_line_MHz": 31.1}, "Au2": {"Vzz_1e21_V_per_m2": -4.0, "asymmetry": 0.0, "Vzz_axis": "along c (towards a neighbouring Ge)", "isotope": "197Au", "quadrupole_coupling_size_MHz": 53.0, "highest_NQR_line_MHz": 26.5}, "Ge1": {"Vzz_1e21_V_per_m2": -7.17, "asymmetry": 0.0, "isotope": "73Ge", "quadrupole_coupling_size_MHz": 34.0, "highest_NQR_line_MHz": 5.67}, "Ge2": {"Vzz_1e21_V_per_m2": 1.37, "asymmetry": 0.0, "isotope": "73Ge", "quadrupole_coupling_size_MHz": 6.47, "highest_NQR_line_MHz": 1.08}}}, "ground_state": {"method": "r²SCAN", "program": "dft", "energy_above_hull_meV_per_atom": 0, "magnetic_order": "none"}, "notes_on_the_results": {"notes": ["At Au2, a coarser mesh of k-points changes the gradient by 6%.", "By Löwdin's projections in the DFT code, Au1's d orbitals hold 9.61 electrons, and dxy + dx²−y² − (dxz + dyz)/2 − dz² is +0.02, with z along the axis of Vzz; Au2's d orbitals hold 9.54 electrons, and dxy + dx²−y² − (dxz + dyz)/2 − dz² is 0.00, with z along the axis of Vzz. These counts move charge from anions to cations, so they compare only between sites with like neighbours, and to about 0.03 electron. A positive imbalance makes Vzz more positive, but uneven p orbitals, which aren't counted, often outweigh it.", "The gradient at Au1 and Au2 is less sure than the known error says. Those of linear gold(I) were 11 to 38% too small, and those of square-planar gold(III) up to 1.9 mm/s off, most of all where the measured one is near zero.", "At Sr, Ge1 and Ge2, a coarser mesh of k-points may change the gradient by up to a quarter, or by 0.04 × 10²¹ V/m² where it is small."]}, "run_times": {"this_property": ["r²SCAN single point with electric field gradients (10 atoms, 1,960 k-points): 75 s on 4 vCPUs (Intel Xeon).", "r²SCAN single point with electric field gradients on a coarser k-mesh as a check (10 atoms, 864 k-points): 51 s on 4 vCPUs (Intel Xeon).", "r²SCAN single point (10 atoms, 384 k-points): 27 s on 4 vCPUs (AMD EPYC).", "Together these used 10 vCPU-minutes."]}}